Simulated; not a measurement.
{"formula": "LaCuTa2O7Cl", "space_group": "P4/mmm", "property": "lattice thermal conductivity", "of": {"temperature_K": 300}, "method": {"name": "harmonic phonons by finite displacements in r²SCAN", "program": "Our DFT code for the forces and phonopy 4.13 for the interpolation, with our own scripts for the force constants and sums", "known_error": "In our tests of r²SCAN, 11 of 136 crystals with a measured structure had an imaginary mode, and in 7 crystals whose lowest mode was at 20i to 73i cm⁻¹, VASP's lay within 9 cm⁻¹ of it."}, "notes": ["Its magnetic state has less symmetry than its space group, as has any distortion that comes with it, which can split modes, and where it makes two kinds of one named point, the softer is listed.", "The values leave out spin–orbit coupling.", "The remaining notes are on the crystal's structure and ground state.", "r²SCAN can choose the wrong magnetic order, or give one to a crystal that really has none."], "caution": "Some of these results are doubtful; see the notes after them.", "structure": {"cell": {"a": 3.868, "c": 11.735}, "sites": [["La", "1a", 0, 0, 0], ["Cu", "1d", 0.5, 0.5, 0.5], ["Ta", "2h", 0.5, 0.5, 0.1931], ["O", "1c", 0.5, 0.5, 0], ["O", "2h", 0.5, 0.5, 0.3449], ["O", "4i", 0, 0.5, 0.1559], ["Cl", "1b", 0, 0, 0.5]], "relaxed_in": "r²SCAN", "starting_structure": "a calculated one from the Materials Project"}, "values": {"conductivity_W_per_m_K": null}, "ground_state": {"method": "r²SCAN", "program": "our DFT code", "energy_above_hull_meV_per_atom": 56, "magnetic_order": "antiferromagnetic"}, "notes_on_the_results": {"notes": ["No conductivity was calculated, since the Boltzmann equation needs every phonon to be real.", "There are imaginary modes at 8 of the 8 wavevectors that were calculated. The lowest calculated mode is 149i cm⁻¹ at X. It has 100% of its kinetic energy on Cl, and moves the atoms mostly perpendicular to c. Cl moves furthest. So the crystal would distort at 0 K, unless zero-point motion prevents it. Heat can make such a structure stable, which harmonic phonons can't show.", "The remaining notes are on the crystal's structure and ground state.", "Without a U, the gap in r²SCAN of a compound with moments on an open d shell can be several times too narrow."]}, "run_times": {"this_property": ["Our DFT code, r²SCAN single point, 61 runs (spin-polarised): from 23 s (24 atoms, 144 k-points) to 1.7 min (48 atoms, 72 k-points) on 16 vCPUs (AMD EPYC), summing to 73 min.", "Our DFT code, PBEsol+U single point, 4 runs (24 atoms, spin-polarised): from 11 s (18 k-points, light settings) to 20 s (24 k-points) on 4 vCPUs (AMD EPYC), summing to 57 s.", "Our DFT code, PBEsol+U single point (24 atoms, 120 k-points, spin-polarised): 14 s on 16 vCPUs (AMD EPYC).", "Our DFT code, PBEsol+U search for the lowest filling of the orbitals, 2 runs (24 atoms, 12 k-points, spin-polarised, light settings): 9 to 31 s each on 4 vCPUs (AMD EPYC).", "Our DFT code, PBEsol+U relaxation (24 atoms, 24 k-points, spin-polarised, 5 steps): 15 s on 16 vCPUs (AMD EPYC).", "Our DFT code, PBEsol+U single point with band energies, 3 runs (24 atoms, 120 k-points, spin-polarised): from 15 s (bands at 7 k-points) to 21 s (bands at 40 k-points) on 16 vCPUs (AMD EPYC), summing to 54 s.", "Our DFT code, PBEsol+U DFPT permittivity and Born charges with their ground state (24 atoms, 60 k-points, further k-points of its own for the field's response, spin-polarised): 94 s on 16 vCPUs (AMD EPYC).", "phonopy, phonon spectrum and thermal properties from given force constants (12 atoms): 3 s on 4 vCPUs (AMD EPYC).", "phonopy, phonon density of states from given force constants (12 atoms): 2 s on 4 vCPUs (AMD EPYC).", "Together these used 20 vCPU-hours."]}}